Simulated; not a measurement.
{"formula": "Sr3Ca2Sb3", "space_group": "P6_3/mcm", "property": "orbital make-up of the electronic states", "method": {"name": "r²SCAN+rVV10, with Löwdin's projections of the states", "program": "our DFT code", "known_error": "In our tests on 61 crystals, our DFT code and VASP agreed within 0.05 eV on a centre and 1 point on a share nine times in ten, but another choice of orbitals often changes a share by 10 to 60% of itself, and typically moves a centre by 0.1 eV, or by 0.3 for an early metal's d and 0.7 for a metal's p."}, "notes": ["Our DFT code projects the states on free atoms' orbitals, made orthogonal by Löwdin's method, and our own script averages over energy, so counts and shares are approximate.", "A shell's centre is the mean energy of the middle 80% of its filled states, over all its element's atoms, and its marks are the means around their 10% and 90% points. Its count includes its share of the bonds, so a formally empty shell has one too.", "Energies are from the Fermi level, and states are counted down to −17 eV. A shell may have gaps between its marks, so its centre is a mean and needn't be a level. Weight in a distant band can pull a mark far out, and the centre too.", "Densities of states are of both spins, and are converged to about 5%, except beside narrow peaks and in dips. Those at the Fermi level are averaged over about 0.1 eV, so beside a steep edge they take in its tail.", "The rest of the states lies in shells that aren't named, such as most elements' outer s, or in no orbital, as between the atoms. Most metals' empty p shells aren't projected on, so their neighbours' counts and shares take in part of that weight.", "The empty d shells of Sr and Ca are projected on for the shares, and not for the counts.", "The d shells of Sr and Ca are wide enough to take in part of the neighbours' states, so their weight at the Fermi level can be too high.", "These states are calculated without spin–orbit coupling, which would split Sb 5p."], "caution": "The crystal's structure or ground state is in some doubt; see the notes after the results.", "structure": {"cell": {"a": 9.364, "c": 7.085}, "sites": [["Sr", "6g", 0.2536, 0, 0.25], ["Ca", "4d", "1/3", "2/3", 0], ["Sb", "6g", 0.6075, 0, 0.25]], "relaxed_in": "r²SCAN+rVV10", "starting_structure": "a calculated one from the Alexandria database"}, "values": {"filled_shells": {"Sb 5s": {"electrons_per_atom": 1.8, "centre_eV": -9.3, "lower_mark_eV": -9.7, "upper_mark_eV": -8.2}, "Sb 5p": {"electrons_per_atom": 4.9, "centre_eV": -2.44, "lower_mark_eV": -3.6, "upper_mark_eV": -1.4}}, "states_at_the_fermi_level_per_eV_per_atom": 0.016, "mean_states_per_eV_per_atom_in_ranges_from_the_fermi_level": {"−1.5 to 0 eV": 0.29, "−0.3 to 0 eV": 0.061, "0 to 0.3 eV": null, "0 to 1.5 eV": 0.63}, "shares_at_the_fermi_level_percent": {"Sr 4d": 70, "Sb 5p": 8, "Ca 3d": 5, "Sb 5s": 1, "the rest": 15}, "states_at_the_fermi_level_per_eV_per_atom_of_its_element": {"Sr 4d": 0.031, "Ca 3d": 0.003, "Sb 5s": 0.001, "Sb 5p": 0.003}}, "ground_state": {"method": "r²SCAN+rVV10", "program": "our DFT code", "energy_above_hull_meV_per_atom": 15, "magnetic_order": "ferromagnetic", "kind_of_order_is_decided_in_this_method": false}, "notes_on_the_results": {"notes": ["No mean is given from 0 to 0.3 eV, since so many states lie near the range's far end that the table's steps of 0.05 eV, with a slight error in the Fermi level, could change it by over a tenth.", "Within 1.5 eV of the Fermi level the density of states, per eV and atom and averaged over about 0.1 eV, is highest (1.17) at −1.45 eV. It stays above half of that from −1.58 to −1.32 eV, which reaches beyond those 1.5 eV. Within 1.5 eV of the Fermi level it is lowest (0.014) at +0.05 eV.", "The remaining notes are on the crystal's structure and ground state.", "The magnetic order is undecided, since a rougher run with opposed spins, which are slight within the atomic spheres, ended near or below parallel spins and wasn't followed up. DFT often gives a metal weak moments that the real one lacks, so this one's may not be real.", "The ground state's bands, in r²SCAN+rVV10, touch or overlap only slightly, and that functional can close a real gap."]}, "run_times": {"this_property": ["Our DFT code, r²SCAN+rVV10 single point with density of states, 2 runs (16 atoms, 5×5×5 k-mesh, 640-point k-mesh for the density of states, spin-polarised): 90 to 91 s each on 16 vCPUs (AMD EPYC).", "Of these, the runs added for the analysis of the shells (methods run: r²SCAN+rVV10) used 24 vCPU-minutes.", "Of these, the runs added for the analysis of the Fermi level (methods run: r²SCAN+rVV10) used 24 vCPU-minutes.", "A calculation may also rest on runs that weren't added for it."]}}